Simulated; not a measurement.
{"formula": "LiCo2O4", "space_group": "P2/m", "property": "electric field gradients and quadrupole couplings", "method": {"name": "r²SCAN+U (U = 2.3 eV on Co)", "program": "dft", "known_error": "In our tests on 74 crystals, none a known magnet or with a U, 83 quadrupole couplings lay typically 10% from the measured ones, but small ones can be far off, and in four salts with nearly degenerate d orbitals Fe's Mössbauer splittings were mostly 1.6 to 3 times too large."}, "notes": ["The gradients are for atoms at rest. Vzz is the tensor's principal value of largest size. A coupling is the size of eQVzz/h, for the isotope's tabulated quadrupole moment Q (Stone, IAEA, INDC(NDS)-0833, 2021). A site's number counts its element's sites in the structure's order.", "The gradients are those of the magnetic state, whose order, uneven filling of the orbitals or slight distortion can give a site a gradient or an asymmetry that the structure's symmetry forbids. Where it makes a site's atoms differ, the largest is given. An NQR line leaves out the hyperfine field of that order, which would split it.", "The remaining notes are on the crystal's structure and ground state.", "A real form can lie above another if it is made at high pressure or temperature. DFT can also misrank two forms, as r²SCAN puts rutile above anatase, and hcp Co above bcc.", "In our tests on oxides, the gap in r²SCAN with a U missed measured ones by 0.5 eV on average, and was about as often too wide as too narrow.", "r²SCAN+U can choose the wrong magnetic order, or give one to a crystal that really has none."], "caution": "Some of these results are doubtful; see the notes after them.", "structure": {"cell": {"a": 4.829, "b": 2.809, "c": 5.091, "beta": 109.9}, "sites": [["Li", "1a", 0, 0, 0], ["Co", "1f", 0, 0.5, 0.5], ["Co", "1g", 0.5, 0, 0.5], ["O", "2m", 0.2321, 0, 0.7015], ["O", "2n", 0.2515, 0.5, 0.2922]], "relaxed_in": "r²SCAN+U (U = 2.3 eV on Co)", "starting_structure": "a calculated one from the Materials Project"}, "values": {"sites": {"Li": {"Vzz_1e21_V_per_m2": 0.053, "asymmetry": 0.53, "isotope": "7Li", "quadrupole_coupling_size_MHz": 0.052, "highest_NQR_line_MHz": 0.027}, "Co1": {"Vzz_1e21_V_per_m2": 14.8, "asymmetry": 0.16, "Vzz_axis": "at 58° to its shortest bond (to O)", "isotope": "59Co", "quadrupole_coupling_size_MHz": 151, "highest_NQR_line_MHz": 32.2}, "Co2": {"Vzz_1e21_V_per_m2": 0.64, "asymmetry": 0.35, "Vzz_axis": "along b", "isotope": "59Co", "quadrupole_coupling_size_MHz": 6.53, "highest_NQR_line_MHz": 1.38}, "O1": {"Vzz_1e21_V_per_m2": -3.02, "asymmetry": 0.89, "isotope": "17O", "quadrupole_coupling_size_MHz": 1.87, "highest_NQR_line_MHz": 0.504}, "O2": {"Vzz_1e21_V_per_m2": 2.95, "asymmetry": 0.64, "isotope": "17O", "quadrupole_coupling_size_MHz": 1.83, "highest_NQR_line_MHz": 0.513}}}, "ground_state": {"method": "r²SCAN+U", "program": "dft", "energy_above_hull_meV_per_atom": 49, "magnetic_order": "antiferromagnetic"}, "notes_on_the_results": {"notes": ["By Löwdin's projections, Co1's d orbitals hold 7.09 electrons, and dxy + dx²−y² − (dxz + dyz)/2 − dz² is +0.41, with z along the axis of Vzz; Co2's d orbitals hold 7.25 electrons, and dxy + dx²−y² − (dxz + dyz)/2 − dz² is +0.04, with z along the axis of Vzz. These counts move charge from anions to cations, so they compare only between sites with like neighbours, and to about 0.03 electron. A positive imbalance makes Vzz more positive, but uneven p orbitals, which aren't counted, often outweigh it.", "Where the asymmetry is near 1, Vzz's sign and axis say little.", "The remaining notes are on the crystal's structure and ground state.", "Another structure of this formula, one from the Materials Project in space group I4_1/amd, lies 42 meV per atom below the crystal.", "The electrons with a U may settle in several states, and this is the lowest that a search found in this cell."]}, "run_times": {"this_property": ["r²SCAN+U single point with electric field gradients (14 atoms, 320 k-points, spin-polarised): 56 s on 16 vCPUs (AMD EPYC).", "r²SCAN+U single point (14 atoms, 320 k-points, spin-polarised): 54 s on 16 vCPUs (AMD EPYC).", "Together these used 29 vCPU-minutes."]}}